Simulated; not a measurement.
{"formula": "SrCoCuGe2", "space_group": "I-4m2", "property": "magnetic moments under pressure", "method": {"name": "r²SCAN, from cells of slightly less and more volume with the shape and atoms relaxed, at 0 K", "program": "dft", "known_error": "In our tests of r²SCAN on three strongly magnetic metals, the net moment's fall with pressure was within 12% of the measured one in two of them, but three times too small in YFe₂, and in 29 crystals whose d ln m/d ln V was 1 or more, another meta-GGA found no magnetic order in half, and typically differed by a factor of two in the rest."}, "notes": ["The remaining notes are on the crystal's structure and ground state.", "r²SCAN puts the magnetic metals Cr, Fe and Co too low in energy beside many of their compounds, so one that has been made can seem unstable, most of all where that element is among its competing phases.", "r²SCAN can give a metal moments that are too large, or that the real one lacks, and can choose the wrong order."], "structure": {"cell": {"a": 4.175, "c": 10.446}, "sites": [["Sr", "2a", 0, 0, 0], ["Co", "2c", 0, 0.5, 0.25], ["Cu", "2d", 0, 0.5, 0.75], ["Ge", "4e", 0, 0, 0.367]], "relaxed_in": "r²SCAN", "starting_structure": "a calculated one from the Alexandria database"}, "values": {"log_moment_slope_with_log_volume": 0.78, "hydrostatic_bulk_modulus_GPa": 76.5}, "ground_state": {"method": "r²SCAN", "program": "dft", "energy_above_hull_meV_per_atom": 40, "magnetic_order": "antiferromagnetic"}, "notes_on_the_results": {"notes": ["With 2% less and more volume (steps of 0.02 in ln V), and the shape and atoms relaxed, in the same magnetic order, the pressure changes by +1.62 and −1.44 GPa, which is a bulk modulus of 76.5 GPa. Each 1% of volume changes a by 0.26% and c by 0.47%.", "The integral of the spin density's size, which is 0.39 μB per atom, changes by −1.61% when squeezed and by +1.50% when stretched, so d ln m/d ln V is 0.78."]}, "run_times": {"this_property": ["r²SCAN relaxation in a fixed cell, 8 runs (10 atoms, 560 k-points, spin-polarised): from 39 s (1 step) to 78 s (3 steps) on 16 vCPUs (Intel Xeon), summing to 8.6 min."]}}